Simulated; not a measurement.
{"formula": "AuGaS2", "space_group": "Cc", "property": "spontaneous polarisation and its reversal", "method": {"name": "r²SCAN, by the Berry phase along a path from a relaxed non-polar structure, at 0 K", "program": "The DFT code, with our own scripts for that structure, the path, the branch and the barrier", "known_error": "In our tests on 22 ferroelectric phases, the polarisation at 0 K was typically 28% from the one measured at finite temperature and usually too high, by half or more in all five with barriers under 5 meV per atom. At worst it was 6.6 times the measured one in SrBi₂Ta₂O₉ and 3.5 times in Sn₂P₂S₆, or 1.9 and 2.3 times other published values, which we took up only after seeing those misses. No measurement tests the barrier or the field."}, "notes": ["The polarisation is the change from the reference, a non-polar structure halfway to the reversed crystal, on the one branch that the Berry phase follows over 7 points of a path from there to the crystal, which are interpolated and not relaxed. It is the charge that this route carries, and one that moves other atoms, or turns whole molecules, can give another size or the opposite sign.", "The components add as vectors along the cell's oblique axes, and so aren't projections.", "The reference was relaxed with its symmetry held, and is given with its own axes, origin and order of sites.", "The ideal field comes from the path's steepest slope of the energy against the polarisation, with the whole crystal turning over at once. Real crystals switch at far lower fields, by moving the walls between domains, if they don't break down first.", "The search went on to far references, which take a large shear, or a shift of over 1.2 Å for some atom or 0.56 Å as a root mean square.", "Of three far references that were found, DFT was given only the two that a learned potential, PET-OMat, chose after relaxing each itself. No value here is the potential's.", "References were sought only in the crystal's primitive cell. An antipolar order that needs a larger cell wasn't tried, and could lie far lower, even below the crystal.", "The values leave out spin–orbit coupling.", "The remaining notes are on the crystal's structure and ground state.", "The gap in r²SCAN is typically 20 to 30% too narrow, by our tests.", "With spin–orbit coupling a gap in r²SCAN is usually too narrow, so it needn't be nearer the real one than the gap without."], "caution": "Some of these results are doubtful; see the notes after them.", "values": {"spontaneous_polarisation_μC_per_cm2": 64.4, "switching_barrier_upper_bound_meV_per_atom": 272, "polar_well_depth_upper_bound_meV_per_atom": -46.9, "ideal_switching_field_upper_bound_MV_per_cm": 120, "its_components_along_the_axes_μC_per_cm2": {"a": 62.4, "c": 85.1}, "quanta_between_branches_μC_per_cm2": {"a": 78.9, "c": 57.2}, "shifts_along_the_polarisation_Å": {"Au": 0.14, "Ga": 1.11, "S1": 0.06, "S2": -0.06}, "reference_band_gap_eV": 1.14, "reference_energy_above_the_crystal_meV_per_atom": -46.9, "reference_structure": {"space_group": "Ibam", "cell": {"a": 6.472, "b": 9.17, "c": 6.112}, "sites": [["Au", "4c", 0, 0, 0], ["Ga", "4b", 0.5, 0, 0.25], ["S", "8j", 0.192, 0.3685, 0]]}}, "structure": {"cell": {"a": 8.648, "b": 8.611, "c": 6.265, "beta": 131.18}, "sites": [["Au", "4a", 0, 0.0125, 0], ["Ga", "4a", 0.0865, 0.3797, 0.4597], ["S", "4a", 0.1691, 0.38, 0.1793], ["S", "4a", 0.2568, 0.1706, 0.7707]], "relaxed_in": "r²SCAN", "starting_structure": "a calculated one from the Alexandria database"}, "ground_state": {"method": "r²SCAN", "program": "dft", "energy_above_hull_meV_per_atom": 34, "magnetic_order": "none"}, "notes_on_the_results": {"notes": ["The shifts of the crystal's sites run from the reference to the crystal, and are measured from the mean of the S atoms. The largest shift in any direction is 1.52 Å, of Ga.", "Barrier to reversal: at most 272 meV per atom, which is the rise out of the reference, since that lies lower. The crystal needs only 225 meV per atom, or less, to fall into it, over a hump at 41% of the way. The points between the two are interpolated and not relaxed, and another route could be easier.", "The path has a gap at every point that was calculated.", "A far one, in space group P-1, lies 439 meV per atom above the crystal. It gives no polarisation, since it has no gap, or one under 0.15 eV, in r²SCAN (whose gaps are usually too narrow).", "A far one, in space group Imma, lies 560 meV per atom above the crystal. It gives no polarisation, since it has no gap, or one under 0.15 eV, in r²SCAN (whose gaps are usually too narrow).", "The reference lies below the crystal, so the crystal is at best metastable.", "The remaining notes are on the crystal's structure and ground state.", "Learned potentials relaxed some other structures of this formula and put them higher, and DFT didn't calculate them, so one may still be lower."]}, "run_times": {"this_property": ["r²SCAN relaxation, 3 runs (8 atoms): from 17 s (48 k-points, 5 steps) to 30 s (60 k-points, 14 steps) on 4 vCPUs (AMD EPYC), summing to 73 s.", "r²SCAN relaxation, 5 runs (8 atoms): from 10 s (192 k-points, 5 steps) to 25 s (490 k-points, 7 steps) on 16 vCPUs (AMD EPYC), summing to 74 s.", "r²SCAN single point with band energies, 2 runs (8 atoms, 48 k-points): 8 s (bands at 4 k-points) and 15 s (bands at 76 k-points) on 4 vCPUs (AMD EPYC).", "r²SCAN single point with Berry-phase polarisation (8 atoms, 8×8×8 k-mesh): 23 s on 4 vCPUs (AMD EPYC).", "r²SCAN single point with Berry-phase polarisation, 6 runs (8 atoms, 8×8×8 k-mesh): 14 to 15 s each on 16 vCPUs (AMD EPYC), summing to 87 s.", "The learned potential PET-OMat, screening of polarisation-switching paths (8 atoms, 3 paths): 24 s on 4 vCPUs (AMD EPYC).", "r²SCAN single point (8 atoms, 630 k-points): 15 s on 16 vCPUs (AMD EPYC).", "Together these used 56 vCPU-minutes."]}}